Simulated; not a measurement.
{"step": "CHCHC* → CHC* + CH*", "face": "HfN(100)", "about": "Part of a network of reactions for the thermal atomic layer deposition of HfN on itself. The slab was cut from the crystal at rev-vdW-DF2's lattice (a = 4.529 Å), and is 6.9 Å thick, with its lowest 50% of atoms held and Hf and N outermost. In rev-vdW-DF2 it had the lowest surface energy of 6 endings with the film's own formula, of 6 low-index faces that aren't polar, each in its smallest cell. In rev-vdW-DF2's tests of this slab with Cl, CO and an adatom, a finer k-mesh than the energies' moved an energy of adsorption by up to 0.02 eV (1.1%), a wider cell (where the site was the same) by 0.01 eV (0.6%), and more held layers by 0.07 eV (3.0%), where the percentages are of those energies' mean size. Its low work function can bring the program's warning of density in the vacuum, but 7.5 Å more vacuum moved the energies of NH₃, NH₂ and Br by at most 0.001 eV (0.1% of their binding). Vibrations are taken on a rigid slab, so by the reduced mass the stretch of a bond to one of its N, other than H's, can be a quarter or more too low.", "method": "Plane-wave PAW DFT in our DFT code. rev-vdW-DF2 made the structures and vibrations, from starts that learned potentials proposed, and r²SCAN+rVV10, optB88-vdW and RPBE are single points on those structures. optB88-vdW is close kin to rev-vdW-DF2, so their agreement shows little, and RPBE has no dispersion, so it binds large fragments too weakly. A star marks what is adsorbed. Each fragment is alone in its cell on a clean face, where a film that grows is crowded and rough. Energies are electronic, with no zero-point energy unless they say so. The slab is Hf40N40, with its lowest 40 atoms held, in a cell of 1.03 nm² by 22.5 Å, with a dipole correction. Its k-mesh is 2×2 shifted for structures and 3×3 for energies, which are extrapolated from a Gaussian smearing of 0.2 eV. Each energy had a search for lower electronic states. rev-vdW-DF2's also tested for a magnet, and the other methods have spin only where it found one. Wavenumbers are with the slab held still, so by the reduced mass the stretch of a bond to one of its atoms is too low, by up to about half where that atom is much the lighter. Reactants and products are each at their lowest found, and apart, from runs that aren't among those timed here. Atoms count as bonded within 1.22 times the sum of their covalent radii plus 0.1 Å, and hollows of different stacking aren't told apart.", "search": "The learned potential PET-MAD began 18 scans and 40 guesses with the bonds half made, and refined the lowest, which it also tried at 24 other places. Another learned potential climbed from 32 copies of the lowest tops. DFT tried 1 of the lowest paths, and a lower one may exist. Moves between sites and conformers are taken to be faster than the step. One calculator jumped between all these structures, which is the likely cause of any warning on its trajectory's energy.", "known_errors": ["Against 15 barriers of small molecules on Ru, Rh, Ir and NiAl, derived from measurements (three are those of functionals that match molecular beams, one of them RPBE), the mean absolute error was 0.41 eV (46% of the mean size) in rev-vdW-DF2, 0.50 (55%) in r²SCAN+rVV10, 0.35 (39%) in optB88-vdW and 0.16 (18%) in RPBE. On average rev-vdW-DF2 put the 7 from the gas 0.56 eV (77%) too low, the 5 splittings on the surface 0.29 eV (31%) too low and the 3 recombinations 0.28 eV (22%) too high. In rev-vdW-DF2, 29 differences between them of over 0.2 eV (0.87 on average) were 58% off, and 86% had the right sign. So rev-vdW-DF2 missed our pass mark (0.2 eV and 25%, with differences under 50% off and 85% right in sign). RPBE met it. Trends between faces are barely tested. No measured case had a halogen, a precursor or a large ligand, or was on Mo or a silicide.", "A random 162 steps were searched again on PET-MAD alone, about three times as hard and from another seed. In rev-vdW-DF2 its top was over 0.1 eV lower (about 14% of a typical barrier) in 24, and that much higher in 11. Only 10 of the lower ones were converged saddles that lead to the products, and those were at most 0.5 eV lower.", "As a test of the program alone, VASP made r²SCAN+rVV10 single points on the same structures for 1099 steps of smaller fragments without spin. Its barriers differed from our DFT code's by a mean 0.004 eV (0.6% of their mean size), and by at most 0.03."], "outcome": "The top is a saddle that was converged on DFT's forces, with a negative curvature along its mode. DFT relaxations from its two sides gave the structures before and after it. Those could stop at 0.05 eV/Å, so either may be a shelf and no true minimum.", "top_above_the_reactants_eV": {"rev-vdW-DF2": 1.9, "r²SCAN+rVV10": 1.94, "optB88-vdW": 1.81, "RPBE": 1.89, "range": "0.13 eV, 7% of their mean size (0.13 eV without RPBE)"}, "reaction_energy_eV": {"rev-vdW-DF2": 0.93, "r²SCAN+rVV10": 0.82, "optB88-vdW": 0.83, "RPBE": 0.89, "range": "0.11 eV, 13% of their mean size (0.11 eV without RPBE)", "signs": "agree"}, "rates": {"about": "By transition-state theory, at kT/h over the highest in free energy of the top and the two sides, with no tunnelling, diffusion or count of equivalent paths. Where two fragments meet, a constant is per site, and is to be multiplied by both coverages. The adsorbate's atoms vibrate harmonically on a rigid slab, with imaginary modes and those under 50 cm⁻¹ raised to that, which understates the entropy of what is loosely bound.", "°C": [200, 300, 400], "forward": {"rev-vdW-DF2_zero_point_change_to_the_top_eV": -0.11, "rev-vdW-DF2_prefactor_over_the_top_at_300_°C_per_s": "9.7e+12", "log10_rate_constant_per_s": {"rev-vdW-DF2": [-6.2, -2.7, -0.3], "r²SCAN+rVV10": [-6.7, -3.2, -0.7], "optB88-vdW": [-5.3, -2.0, 0.3], "RPBE": [-6.1, -2.7, -0.3], "range": [1.4, 1.2, 1.0], "range_without_RPBE": [1.4, 1.2, 1.0]}}, "backward": {"rev-vdW-DF2_zero_point_change_to_the_top_eV": 0.0, "rev-vdW-DF2_prefactor_over_the_top_at_300_°C_per_s": "6.4e+12", "log10_rate_constant_per_s": {"rev-vdW-DF2": [2.5, 4.4, 5.6], "r²SCAN+rVV10": [0.8, 2.9, 4.4], "optB88-vdW": [2.4, 4.2, 5.5], "RPBE": [2.2, 4.0, 5.4], "range": [1.7, 1.5, 1.2], "range_without_RPBE": [1.7, 1.5, 1.2]}}}, "in_rev-vdW-DF2": {"apart": {"CHCHC*": "C to 3 Hf and 1 N; C to 1 Hf", "CH*": "C to 2 Hf and 1 N", "CHC*": "C to 2 Hf; C to 1 Hf"}, "along_the_path": {"before": {"eV_against_the_top_on_the_structures_mesh": -1.51, "parting_C2–C4_Å": 1.44, "bonded": "C to 2 Hf (×2); C to 1 Hf"}, "top": {"eV_against_the_top_on_the_structures_mesh": 0.0, "parting_C2–C4_Å": 2.03, "bonded": "C to 2 Hf (×2); C to 1 Hf"}, "after": {"eV_against_the_top_on_the_structures_mesh": -1.02, "parting_C2–C4_Å": 3.58, "bonded": "C to 2 Hf; C to 1 Hf; C to 2 Hf and 1 N"}}, "at_the_top": {"bonds_to_the_slab_Å": {"C1–Hf(s)": [2.25, 2.5], "C2–Hf(s)": [2.48], "C4–Hf(s)": [2.25, 2.26]}, "own_bonds_Å": {"C1–C2": 1.28, "C2–H3": 1.09, "C4–H5": 1.1}, "bader_charge_e": -1.46, "bader_charges_e": {"C1": -0.54, "C2": -0.35, "H3": 0.09, "C4": -0.65, "H5": -0.0}, "work_function_eV": {"clean": 2.87, "with_it": 3.22}, "d_band_centre_of_the_bonded_atoms_when_clean_eV": 1.44, "largest_move_of_a_slab_atom_Å": 0.29, "wavenumbers_cm-1": "506i 154 196 331 366 380 454 519 598 694 889 1003 1647 2975 3150", "structure_Å": "C1 0.00 0.00 1.88; C2 -0.02 -1.14 2.46; H3 0.06 -1.62 3.44; C4 -0.67 -2.83 1.53; H5 -0.34 -3.56 2.28; Hf(s) -0.28 1.26 0.03; Hf(s) 0.66 -1.67 0.14; Hf(s) -2.33 -2.73 0.00"}}, "run_times": ["a search for a fragment's poses with the learned potential PET-MAD (85 atoms): 597 s on 16 vCPUs (Intel Xeon).", "a search for a step's saddles with the learned potential PET-MAD (85 atoms): 581 s on 16 vCPUs (AMD EPYC).", "rev-vdW-DF2 search for a saddle and its ends in our DFT code, with the learned potential PET-MAD choosing the steps (85 atoms): 512 s on 16 vCPUs (AMD EPYC).", "rev-vdW-DF2 relaxation of a slab in our DFT code (80 atoms): 41 s on 16 vCPUs (AMD EPYC).", "rev-vdW-DF2 single point on a slab in our DFT code, with a search for lower electronic states, 3 runs (80 to 85 atoms): 29 to 568 s each on 16 vCPUs (AMD EPYC, Intel Xeon).", "r²SCAN+rVV10 single point on a slab in our DFT code, with a search for lower electronic states, 2 runs (80 to 85 atoms): 164 to 399 s each on 16 vCPUs (AMD EPYC, Intel Xeon).", "optB88-vdW single point on a slab in our DFT code, with a search for lower electronic states, 2 runs (80 to 85 atoms): 74 to 164 s each on 16 vCPUs (AMD EPYC, Intel Xeon).", "RPBE single point on a slab in our DFT code, with a search for lower electronic states, 2 runs (80 to 85 atoms): 51 to 64 s each on 16 vCPUs (AMD EPYC, Intel Xeon).", "searches for saddles and their ends with a learned potential, and not DFT (85 atoms): 23 s on one shared H100.", "rev-vdW-DF2 force constants of an adsorbate by finite differences in our DFT code (85 atoms): 1,904 s on 16 vCPUs (Intel Xeon)."]}